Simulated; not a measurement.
{"step": "Mo(NH)(PF3)2* → Mo(PF3)2* + NH*", "face": "β-Mo₂N(001)", "about": "Part of a network of reactions for the thermal atomic layer deposition of Mo2N on itself. The slab was cut from the crystal at rev-vdW-DF2's lattice (a = 4.244, c = 7.987 Å), and is 10.3 Å thick, with its lowest 67% of atoms held and Mo and N outermost. In rev-vdW-DF2 it had the lowest surface energy of 12 endings with the film's own formula, of 8 low-index faces that aren't polar, each in its smallest cell. In rev-vdW-DF2's tests of this slab with Cl, CO and an adatom, a finer k-mesh than the energies' moved an energy of adsorption by up to 0.03 eV (1.3%), a wider cell (where the site was the same) by 0.01 eV (0.4%), and more held layers by 0.01 eV (0.6%), where the percentages are of those energies' mean size. In rev-vdW-DF2 3.5% of the bulk crystal's phonon modes are imaginary, down to 125i cm⁻¹, so it may distort, though this slab didn't. By that functional's static energies this ending would take up more N wherever the film is stable, so a lone fragment here binds to a face that would probably be partly covered. Vibrations are taken on a rigid slab, so by the reduced mass the stretch of a bond to one of its N, other than H's, can be a quarter or more too low. The film is taken to be this form of the crystal, though it may grow in another, or be amorphous.", "method": "Plane-wave PAW DFT in our DFT code. rev-vdW-DF2 made the structures and vibrations, from starts that learned potentials proposed, and r²SCAN+rVV10, optB88-vdW and RPBE are single points on those structures. optB88-vdW is close kin to rev-vdW-DF2, so their agreement shows little, and RPBE has no dispersion, so it binds large fragments too weakly. A star marks what is adsorbed. Each fragment is alone in its cell on a clean face, where a film that grows is crowded and rough. Energies are electronic, with no zero-point energy unless they say so. The slab is Mo108N54, with its lowest 108 atoms held, in a cell of 1.62 nm² by 27.5 Å, with a dipole correction. Its k-mesh is 2×2 shifted for structures and 2×2 shifted for energies, which are extrapolated from a Gaussian smearing of 0.2 eV. Each energy had a search for lower electronic states. rev-vdW-DF2's also tested for a magnet, and the other methods have spin only where it found one. Wavenumbers are with the slab held still, so by the reduced mass the stretch of a bond to one of its atoms is too low, by up to about half where that atom is much the lighter. Reactants and products are each at their lowest found, and apart, from runs that aren't among those timed here. Atoms count as bonded within 1.22 times the sum of their covalent radii plus 0.1 Å, and hollows of different stacking aren't told apart.", "search": "The learned potential PET-MAD began 18 scans and 40 guesses with the bonds half made, and refined the lowest, which it also tried at 24 other places. Another learned potential climbed from 32 copies of the lowest tops. DFT tried 3 of the lowest paths, and a lower one may exist. Moves between sites and conformers are taken to be faster than the step. One calculator jumped between all these structures, which is the likely cause of any warning on its trajectory's energy.", "known_errors": ["Against 15 barriers of small molecules on Ru, Rh, Ir and NiAl, derived from measurements (three are those of functionals that match molecular beams, one of them RPBE), the mean absolute error was 0.41 eV (46% of the mean size) in rev-vdW-DF2, 0.50 (55%) in r²SCAN+rVV10, 0.35 (39%) in optB88-vdW and 0.16 (18%) in RPBE. On average rev-vdW-DF2 put the 7 from the gas 0.56 eV (77%) too low, the 5 splittings on the surface 0.29 eV (31%) too low and the 3 recombinations 0.28 eV (22%) too high. In rev-vdW-DF2, 29 differences between them of over 0.2 eV (0.87 on average) were 58% off, and 86% had the right sign. So rev-vdW-DF2 missed our pass mark (0.2 eV and 25%, with differences under 50% off and 85% right in sign). RPBE met it. Trends between faces are barely tested. No measured case had a halogen, a precursor or a large ligand, or was on Mo or a silicide.", "In all 26 whole reactions that were checked against tabulated enthalpies (of metal halides, carbonyls and RuO₄), all four methods put the way from the gaseous precursor to the film too far uphill, by a mean 1.6 to 1.9 eV a molecule (47% to 57% of the mean size). Their spread doesn't show this error, and how it's shared among the steps is unknown.", "A random 162 steps were searched again on PET-MAD alone, about three times as hard and from another seed. In rev-vdW-DF2 its top was over 0.1 eV lower (about 14% of a typical barrier) in 24, and that much higher in 11. Only 10 of the lower ones were converged saddles that lead to the products, and those were at most 0.5 eV lower.", "As a test of the program alone, VASP made r²SCAN+rVV10 single points on the same structures for 1099 steps of smaller fragments without spin. Its barriers differed from our DFT code's by a mean 0.004 eV (0.6% of their mean size), and by at most 0.03."], "outcome": "The top is a saddle that was converged on DFT's forces, with a negative curvature along its mode. DFT relaxations from its two sides gave the structures before and after it. Those could stop at 0.05 eV/Å, so either may be a shelf and no true minimum.", "top_above_the_reactants_eV": {"rev-vdW-DF2": 0.51, "r²SCAN+rVV10": 0.53, "optB88-vdW": 0.49, "RPBE": 0.86, "range": "0.37 eV, 62% of their mean size (0.04 eV without RPBE)"}, "reaction_energy_eV": {"rev-vdW-DF2": -0.08, "r²SCAN+rVV10": 0.01, "optB88-vdW": -0.07, "RPBE": 0.37, "range": "0.45 eV, 340% of their mean size (0.09 eV without RPBE)", "signs": "differ, but only by RPBE's"}, "rates": {"about": "By transition-state theory, at kT/h over the highest in free energy of the top and the two sides, with no tunnelling, diffusion or count of equivalent paths. Where two fragments meet, a constant is per site, and is to be multiplied by both coverages. The adsorbate's atoms vibrate harmonically on a rigid slab, with imaginary modes and those under 50 cm⁻¹ raised to that, which understates the entropy of what is loosely bound.", "°C": [200, 300, 400], "forward": {"rev-vdW-DF2_zero_point_change_to_the_top_eV": -0.08, "rev-vdW-DF2_prefactor_over_the_top_at_300_°C_per_s": "7.7e+12", "log10_rate_constant_per_s": {"rev-vdW-DF2": [8.3, 9.1, 9.8], "r²SCAN+rVV10": [8.1, 9.0, 9.6], "optB88-vdW": [8.5, 9.3, 9.9], "RPBE": [4.5, 6.1, 7.1], "range": [4.0, 3.2, 2.8], "range_without_RPBE": [0.4, 0.3, 0.3]}}, "backward": {"rev-vdW-DF2_zero_point_change_to_the_top_eV": -0.03, "rev-vdW-DF2_prefactor_over_the_top_at_300_°C_per_s": "1.1e+13", "log10_rate_constant_per_s": {"rev-vdW-DF2": [7.1, 8.1, 8.9], "r²SCAN+rVV10": [7.8, 8.8, 9.4], "optB88-vdW": [7.4, 8.4, 9.1], "RPBE": [8.1, 9.0, 9.6], "range": [1.0, 0.9, 0.7], "range_without_RPBE": [0.7, 0.7, 0.5]}}}, "in_rev-vdW-DF2": {"apart": {"Mo(NH)(PF3)2*": "Mo to 4 Mo and 1 N; P to 1 Mo; F to 1 Mo (×2); N to 2 Mo", "Mo(PF3)2*": "Mo to 3 Mo and 1 N; F to 1 Mo (×4)", "NH*": "N to 4 Mo"}, "along_the_path": {"before": {"eV_against_the_top_on_the_structures_mesh": -0.45, "parting_Mo1–N10_Å": 2.15, "bonded": "Mo to 4 Mo and 1 N; F to 1 Mo (×3); N to 2 Mo"}, "top": {"eV_against_the_top_on_the_structures_mesh": 0.0, "parting_Mo1–N10_Å": 3.04, "bonded": "Mo to 3 Mo and 1 N; F to 1 Mo (×4); N to 2 Mo"}, "after": {"eV_against_the_top_on_the_structures_mesh": -0.63, "parting_Mo1–N10_Å": 3.94, "bonded": "Mo to 3 Mo and 1 N; F to 1 Mo (×4); N to 4 Mo"}}, "at_the_top": {"bonds_to_the_slab_Å": {"Mo1–N(s)": [2.11], "Mo1–Mo(s)": [2.33, 3.01, 3.04], "F4–Mo(s)": [2.44], "F5–Mo(s)": [2.31], "F8–Mo(s)": [2.32], "F9–Mo(s)": [2.49], "N10–Mo(s)": [2.04, 2.1]}, "own_bonds_Å": {"Mo1–P3": 2.28, "F2–P3": 1.6, "P3–F4": 1.7, "P3–F5": 1.71, "Mo1–P7": 2.29, "F6–P7": 1.6, "P7–F8": 1.71, "P7–F9": 1.69}, "bader_charge_e": -1.61, "bader_charges_e": {"Mo1": 0.5, "F2": -0.79, "P3": 1.77, "F4": -0.8, "F5": -0.79, "F6": -0.79, "P7": 1.77, "F8": -0.8, "F9": -0.81, "N10": -1.23}, "work_function_eV": {"clean": 4.16, "with_it": 4.57}, "d_band_centre_of_the_bonded_atoms_when_clean_eV": -0.31, "largest_move_of_a_slab_atom_Å": 0.27, "wavenumbers_cm-1": "176i 55 64 83 89 105 122 128 131 164 170 202 205 245 271 287 324 331 336 352 365 453 475 480 491 498 527 537 552 724 753 778 3374", "structure_Å": "Mo1 0.00 0.00 1.61; F2 2.06 -1.59 3.92; P3 1.72 -1.28 2.39; F4 3.37 -1.11 2.01; F5 1.87 -2.93 2.00; F6 -2.10 -1.48 3.93; P7 -1.79 -1.19 2.39; F8 -1.93 -2.85 2.01; F9 -3.43 -1.05 2.04; N10 1.49 2.60 1.11; H11 1.88 3.03 1.96; Mo(s) -0.02 -1.29 -0.33; N(s) -0.06 0.99 -0.26; Mo(s) -2.22 0.97 -0.24; Mo(s) 2.16 1.09 -0.18; Mo(s) 4.16 -1.19 -0.29; Mo(s) 2.11 -3.31 -0.26; Mo(s) -2.18 -3.31 -0.25; Mo(s) -4.26 -1.19 -0.30; Mo(s) 0.07 3.07 -0.27"}}, "notes": ["Whatever has over nine atoms other than H is in a wider cell than the rest. Each energy is taken against its own cell's clean slab."], "run_times": ["a search for a fragment's poses with the learned potential PET-MAD (173 atoms): 3,039 s on 16 vCPUs (AMD EPYC).", "a search for a step's saddles with the learned potential PET-MAD (173 atoms): 2,917 s on 16 vCPUs (AMD EPYC).", "rev-vdW-DF2 search for a saddle and its ends in our DFT code, with the learned potential PET-MAD choosing the steps (173 atoms): 3,759 s on 16 vCPUs (AMD EPYC).", "rev-vdW-DF2 relaxation of a slab in our DFT code (162 atoms): 446 s on 16 vCPUs (Intel Xeon).", "rev-vdW-DF2 single point on a slab in our DFT code, with a search for lower electronic states, 3 runs (162 to 173 atoms): 73 to 807 s each on 16 vCPUs (AMD EPYC, Intel Xeon).", "r²SCAN+rVV10 single point on a slab in our DFT code, with a search for lower electronic states, 2 runs (162 to 173 atoms): 229 to 569 s each on 16 vCPUs (AMD EPYC, Intel Xeon).", "optB88-vdW single point on a slab in our DFT code, with a search for lower electronic states, 2 runs (162 to 173 atoms): 88 to 446 s each on 16 vCPUs (Intel Xeon).", "RPBE single point on a slab in our DFT code, with a search for lower electronic states, 2 runs (162 to 173 atoms): 68 to 110 s each on 16 vCPUs (AMD EPYC).", "searches for saddles and their ends with a learned potential, and not DFT (173 atoms): 46 s on one shared H100.", "rev-vdW-DF2 force constants of an adsorbate by finite differences in our DFT code, 2 runs (173 atoms): 1,807 to 2,145 s each on 16 vCPUs (AMD EPYC, Intel Xeon)."]}